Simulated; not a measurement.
{"formula": "SrIr6SiSb3", "space_group": "P-6m2", "property": "electric field gradients and quadrupole couplings", "method": {"name": "r²SCAN", "program": "dft", "known_error": "These runs use's own PAW data, which differ from the ground state's."}, "notes": ["The gradients are for atoms at rest. Vzz is the tensor's principal value of largest size. A coupling is the size of eQVzz/h, for the isotope's tabulated quadrupole moment Q (Stone, IAEA, INDC(NDS)-0833, 2021). A site's number counts its element's sites in the structure's order.", "Spin–orbit coupling is left out, which can move the gradients at and beside Ir and Sb. In our tests it moved some heavy elements' by next to nothing, and Bi's in Bi₂Se₃ by over half."], "caution": "Some of these results are doubtful; see the notes after them.", "structure": {"cell": {"a": 7.478, "c": 4.003}, "sites": [["Sr", "1a", 0, 0, 0], ["Ir", "3j", 0.5212, 0.4788, 0], ["Ir", "3k", 0.2103, 0.7897, 0.5], ["Si", "1c", "1/3", "2/3", 0], ["Sb", "3k", 0.809, 0.191, 0.5]], "relaxed_in": "r²SCAN", "starting_structure": "a calculated one from the Open Quantum Materials Database"}, "values": {"sites": {"Sr": {"Vzz_1e21_V_per_m2": -1.8, "asymmetry": 0.0, "isotope": "87Sr", "quadrupole_coupling_size_MHz": 13.2, "highest_NQR_line_MHz": 2.21}, "Ir1": {"Vzz_1e21_V_per_m2": -4.11, "asymmetry": 0.45, "Vzz_axis": "along c", "isotope": "191Ir", "quadrupole_coupling_size_MHz": 81.0, "highest_NQR_line_MHz": 41.9}, "Ir2": {"Vzz_1e21_V_per_m2": -4.54, "asymmetry": 0.73, "Vzz_axis": "at right angles to c", "isotope": "191Ir", "quadrupole_coupling_size_MHz": 89.6, "highest_NQR_line_MHz": 48.6}, "Si": {"Vzz_1e21_V_per_m2": 0.7, "asymmetry": 0.0}, "Sb": {"Vzz_1e21_V_per_m2": -9.01, "asymmetry": 0.87, "isotope": "121Sb", "quadrupole_coupling_size_MHz": 118, "highest_NQR_line_MHz": 32.0}}}, "ground_state": {"method": "r²SCAN", "program": "dft", "energy_above_hull_meV_per_atom": 102, "magnetic_order": "none"}, "notes_on_the_results": {"notes": ["At Ir1, a coarser mesh of k-points changes the gradient by 6%.", "By Löwdin's projections in the DFT code, Ir1's d orbitals hold 8.19 electrons, and dxy + dx²−y² − (dxz + dyz)/2 − dz² is +0.05, with z along the axis of Vzz; Ir2's d orbitals hold 8.16 electrons, and dxy + dx²−y² − (dxz + dyz)/2 − dz² is +0.12, with z along the axis of Vzz. These counts move charge from anions to cations, so they compare only between sites with like neighbours, and to about 0.03 electron. A positive imbalance makes Vzz more positive, but uneven p orbitals, which aren't counted, often outweigh it.", "The gradient at Ir1 and Ir2 is less sure than the known error says.", "At Sr, Si and Sb, a coarser mesh of k-points may change the gradient by up to a quarter, or by 0.04 × 10²¹ V/m² where it is small.", "Where the asymmetry is near 1, Vzz's sign and axis say little."]}, "run_times": {"this_property": ["r²SCAN single point with electric field gradients (11 atoms, 1,296 k-points): 2.4 min on 4 vCPUs (Intel Xeon).", "r²SCAN single point with electric field gradients on a coarser k-mesh as a check (11 atoms, 588 k-points): 18 s on 4 vCPUs (Intel Xeon).", "r²SCAN single point (11 atoms, 588 k-points): 78 s on 4 vCPUs (Intel Xeon).", "Together these used 16 vCPU-minutes."]}}